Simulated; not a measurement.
{"title": "Co-reactant's ligand exchange, on α-cristobalite SiO₂(101) with 4.9 single silanols per nm²: first Si(nPr)(OMe)₃ binds at O–H and loses OMe as MeOH; and in this step H₂O replaces the grafted group's OMe with OH, releasing MeOH", "sort": "co-reactant's ligand exchange", "process": "Steps of this sort occur in a co-reactant's half-cycle of atomic layer deposition. These molecules and this surface are one of many combinations that were calculated for comparison, and need not be a working process.", "equation": "O–Si(nPr)(OMe)₂* + H₂O → O–Si(nPr)(OH)(OMe)* + MeOH", "notation": "A star marks what is bound to the surface. The atoms before a grafted atom count the surface's hydrogens that its ligands have taken, and it may be bonded to more. nPr is propyl and OMe is methoxo.", "surface": "α-cristobalite SiO₂(101) with 4.9 single silanols per nm², carrying the product of O–H* + Si(nPr)(OMe)₃ → O–Si(nPr)(OMe)₂* + MeOH. Its Si atom is bonded to one O of the face's own", "molecules": ["Si(nPr)(OMe)₃, trimethoxy(propyl)silane", "H₂O, water", "MeOH, methanol"], "series": [{"series": "on several surfaces: first Si(nPr)(OMe)₃ binds at X–H and loses OMe as MeOH; and in this step H₂O replaces the grafted group's OMe with OH, releasing MeOH", "what_changes": "the surface", "here": "α-cristobalite SiO₂(101) with 4.9 single silanols per nm²"}, {"series": "on α-cristobalite SiO₂(101) with 4.9 single silanols per nm²: first Si(nPr)L₃ binds at O–H and loses L as HL; and in this step H₂O replaces the grafted group's L with OH, releasing HL", "what_changes": "the ligand L", "here": "OMe"}, {"series": "on α-cristobalite SiO₂(101) with 4.9 single silanols per nm²: first a precursor of Si binds at O–H and loses OMe as MeOH; and in this step H₂O replaces the grafted group's OMe with OH, releasing MeOH", "what_changes": "the rest of the precursor", "here": "Si(nPr)(OMe)₃"}, {"series": "on α-cristobalite SiO₂(101) with 4.9 single silanols per nm²: first Si(nPr)(OMe)₃ binds at O–H and loses OMe as MeOH; and in this step H₂O replaces the grafted group's L with OH, releasing HL", "what_changes": "which ligand L reacts", "here": "OMe"}, {"series": "on α-cristobalite SiO₂(101) with 4.9 single silanols per nm²: first Si(nPr)(OMe)₃ binds at O–H and loses OMe as MeOH; and in this step H₂O replaces the grafted group's OMe with OH, releasing MeOH, with or without a helper, whose own adsorption counts in energies from the gas", "what_changes": "the helping molecule", "here": "none"}], "method": {"slab": "The slab was cut from the bulk crystal, with two sheets of tetrahedra. Its lowest layers are held at the bulk's places, and their cut bonds are capped with H. Its top was annealed with the learned potential PET-MAD-S 1.6, and r²SCAN+rVV10 then chose among several forms. The cell has r²SCAN+rVV10's own lattice constants. For this record DFT relaxed all but the 40 held atoms of the slab's 132 (Si₃₃C₅H₂₈O₆₆), in a periodic cell of 12.86 by 12.86 Å at 99° (1.63 nm²) that is 25 Å high.", "dft": "Plane-wave PAW DFT in our DFT code, with a cutoff of 540 eV (around which the plane waves fade out), the Γ point alone, Gaussian smearing of 0.01 eV and a dipole correction. Each gas is one molecule in a box, at the same cutoff. Structures were converged on r²SCAN+rVV10's own forces, to 0.03 eV/Å unless a doubt says otherwise, by our optimiser, in which a learned potential only chooses the next point. Each energy is then a single point with a search for lower electronic states, magnetic ones included. The values in HSE06-D3(BJ), rev-vdW-DF2, RPBE and ωB97M-V are such single points on r²SCAN+rVV10's structures, and not those methods' own minima or saddles. RPBE has no dispersion term, so can put a state that dispersion binds, as it does a large adsorbed molecule, far too high.", "search": "Paths were searched with the potential PET-MAD (PET-MAD-S 1.6, learned from r²SCAN without spin), with D3(BJ) added. From 6 choices of reacting atoms it relaxed 224 poses with the bonds half made, tried to climb from 42 of them to saddles, and drove the bonds from 20 other starts, and found 48 paths, repeats included. The choices were of these sorts: at the grafted Si, with the molecule's hydrogen going straight to the OMe; at the grafted Si, with the molecule's proton passed on by an OH bonded to one Si. A second learned potential made 180 further searches for saddles and relaxed 200 poses of the adsorbed gas. 10 of the lowest paths were then tried in DFT. The record gives one that runs downhill from the gas if there is one, and otherwise the lowest, preferring those without side reactions. Each saddle has a negative curvature in DFT, and was followed down on both sides. A lower path, or another reaction altogether, may exist. Any barrier between the gas and the path's start wasn't searched for in DFT.", "clusters": "A value “on a cluster” is the slab's in ωB97M-V, plus the named method's less ωB97M-V's on C2H14O5Si2, which is cut from each structure around the reacting atoms, with H on its 6 cut bonds. A gas is its own cluster. Those runs are our DFT code's, all-electron and scalar-relativistic, with the functionals in x2c-TZVPPall with added diffuse functions, and with no counterpoise correction. CCSD(T) is on restricted Hartree–Fock orbitals, with a frozen core and frozen natural orbitals, in x2c-TZVPPall, and MP2 adds the step to x2c-QZVPPall with diffuse functions, without extrapolating. Whatever the cluster leaves out, such as most of a molecule's binding by dispersion, stays the hybrid's. As a test of the cut, the change from r²SCAN+rVV10 to ωB97M-V in the barrier differs by 0.03 eV between cluster and slab, or 2% of that value.", "zero_point_terms": "They are harmonic, from the vibrations of 17 atoms at and around the reacting bonds, with all the others held. Each is for r²SCAN+rVV10's own states, and needn't suit a method whose value is between others.", "warnings": "The optimiser's points go through the program's interface for dynamics, which can warn of a trajectory's energy whenever the search jumps to an unrelated structure. A real change of electronic state at a given structure shows against its single point, and is then listed as a doubt."}, "known_errors": ["This sort of step missed our check against measurements. Against 4 measured apparent activation energies, of silanes with silica's OH and of water with Al–CH₃, with zero-point terms added, r²SCAN+rVV10 was off by 0.27 eV on average (31% of their mean size), and too low in 2. On the same structures the error was 0.26 eV (30%) in HSE06-D3(BJ), 0.28 eV (33%) in rev-vdW-DF2, 0.48 eV (56%) in RPBE. Of 5 differences over 0.3 eV between those cases, r²SCAN+rVV10 had the right sign in 3, and was off by 0.45 eV (55%) on average. One reference was measured in supercritical CO₂, and one is our slope through two measured rates. No barrier of a metal precursor, or on a nitride, was checked. As a rough test of energies, one molecule's ligand exchanges in r²SCAN+rVV10 released this share of a whole cycle's measured heat, which includes the film's condensation: 72% for Al₂O₃.", "In 97 random steps of this kind, searched with one potential, a second search with twice the tries found a path more than 0.1 eV lower, or one with no barrier, in 16, where barriers averaged 0.9 eV. Three slower ones hadn't ended, and neither search can find a mechanism that wasn't among its routes.", "On our structures, mostly of non-metals, VASP's single points repeated 133 of r²SCAN+rVV10's barriers to 0.008 eV on average (1% of their mean size), and 159 reaction energies to 0.012 eV (1%). A finer k-mesh moved such values by under 0.01 eV on average (under 1%), and by 0.17 eV at most.", "Energies are electronic ones, extrapolated to no smearing, with no zero-point, thermal or entropy terms and no spin–orbit coupling. They hold for this slab and coverage, and the slab's size wasn't varied for this case."], "doubts": ["Some of these results are doubtful; see the notes after them."], "reacting_bonds": {"site_and_mechanism": "at the grafted Si, with the molecule's proton passed on by an OH bonded to one Si", "bonds_to_form": ["Si112–O133", "H134–O104", "H108–O129"], "bonds_to_break": ["O133–H134", "O104–H108", "Si112–O129"]}, "outcome": "Two saddles were found on the path.", "values": [{"quantity": "barrier", "definition": "The energy of saddle 2 less that of the adsorbed complex. It's the path's largest rise from a minimum to a later saddle. The path itself starts 0.65 eV above the latter, and no barrier between those two was calculated. In rev-vdW-DF2, another of the path's saddles or minima gives a larger value, which is the one given.", "eV": {"r²SCAN+rVV10": 1.3, "CCSD(T) on a cluster": 1.54, "HSE06-D3(BJ)": 1.46, "rev-vdW-DF2": 1.32, "RPBE": 1.59, "ωB97M-V": 1.49}, "agreement": "The slab's 4 methods with dispersion span 0.19 eV, or 15% of r²SCAN+rVV10's value.", "zero_point_term_to_add_eV": {"r²SCAN+rVV10": -0.11}}, {"quantity": "saddle's energy from the gas", "definition": "The energy of saddle 2 less that of the reactants apart. It's negative where the saddle lies below the gas's level. In rev-vdW-DF2, another of the path's saddles or minima gives a larger value, which is the one given.", "eV": {"r²SCAN+rVV10": 0.55, "CCSD(T) on a cluster": 0.88, "HSE06-D3(BJ)": 0.75, "rev-vdW-DF2": 0.62, "RPBE": 1.26, "ωB97M-V": 0.83}, "agreement": "The slab's 4 methods with dispersion agree on the sign, and span 0.28 eV, or 51% of r²SCAN+rVV10's value. RPBE, without dispersion, has the same sign as r²SCAN+rVV10.", "zero_point_term_to_add_eV": {"r²SCAN+rVV10": 0.02}}, {"quantity": "reverse barrier", "definition": "The energy of saddle 2 less that of the path's end. It's the largest such rise on the way back from the path's end. In rev-vdW-DF2, another of the path's saddles or minima gives a larger value, which is the one given.", "eV": {"r²SCAN+rVV10": 1.06, "CCSD(T) on a cluster": 1.27, "HSE06-D3(BJ)": 1.16, "rev-vdW-DF2": 1.02, "RPBE": 1.38, "ωB97M-V": 1.24}, "agreement": "The slab's 4 methods with dispersion span 0.22 eV, or 21% of r²SCAN+rVV10's value.", "zero_point_term_to_add_eV": {"r²SCAN+rVV10": -0.08}}, {"quantity": "adsorption energy", "definition": "The energy of the adsorbed complex less that of the reactants apart. It's negative where the gas binds, before it reacts. Only places near the reacting sites were searched.", "eV": {"r²SCAN+rVV10": -0.75, "CCSD(T) on a cluster": -0.66, "HSE06-D3(BJ)": -0.71, "rev-vdW-DF2": -0.69, "RPBE": -0.33, "ωB97M-V": -0.66}, "agreement": "The slab's 4 methods with dispersion agree on the sign, and span 0.09 eV, or 12% of r²SCAN+rVV10's value. RPBE, without dispersion, has the same sign as r²SCAN+rVV10.", "zero_point_term_to_add_eV": {"r²SCAN+rVV10": 0.13}}, {"quantity": "reaction energy", "definition": "The energy of the products apart less that of the reactants apart. It's negative where the step releases energy. The surface after was relaxed from this path's end, and may not be in its lowest form.", "eV": {"r²SCAN+rVV10": 0.13, "CCSD(T) on a cluster": 0.19, "HSE06-D3(BJ)": 0.14, "rev-vdW-DF2": 0.17, "RPBE": -0.12, "ωB97M-V": 0.17}, "agreement": "The slab's 4 methods with dispersion agree on the sign, and span 0.04 eV, or 31% of r²SCAN+rVV10's value. RPBE, without dispersion, has the opposite sign to r²SCAN+rVV10.", "zero_point_term_to_add_eV": {"r²SCAN+rVV10": 0.04}}, {"quantity": "reaction energy to the lowest product found", "definition": "The same equation's energy, to the lowest product of a separate search over sites and conformers, which a learned potential proposed and DFT relaxed. No path to that product was calculated. This case's series take this value. Its route or site, before it relaxed: at the grafted Si, with the molecule's hydrogen going straight to the OMe. In it Si112 is bonded to O98, O129, O133 and C115; O133 is bonded to H135 and Si112.", "eV": {"r²SCAN+rVV10": -0.04, "HSE06-D3(BJ)": -0.03, "rev-vdW-DF2": -0.02, "RPBE": -0.16, "ωB97M-V": -0.02}, "agreement": "The slab's 4 methods with dispersion agree on the sign, and span 0.02 eV. RPBE, without dispersion, has the same sign as r²SCAN+rVV10."}, {"quantity": "reaction energy before anything leaves", "definition": "The energy of the path's end less that of the reactants apart.", "eV": {"r²SCAN+rVV10": -0.5, "CCSD(T) on a cluster": -0.39, "HSE06-D3(BJ)": -0.41, "rev-vdW-DF2": -0.4, "RPBE": -0.12, "ωB97M-V": -0.41}, "agreement": "The slab's 4 methods with dispersion agree on the sign, and span 0.10 eV, or 20% of r²SCAN+rVV10's value. RPBE, without dispersion, has the same sign as r²SCAN+rVV10.", "zero_point_term_to_add_eV": {"r²SCAN+rVV10": 0.1}}, {"quantity": "desorption energy of what leaves", "definition": "The energy of the products apart less that of the path's end. It includes the surface's relaxation afterwards, and no barrier to it was searched for.", "eV": {"r²SCAN+rVV10": 0.63, "CCSD(T) on a cluster": 0.58, "HSE06-D3(BJ)": 0.55, "rev-vdW-DF2": 0.56, "RPBE": 0.0, "ωB97M-V": 0.58}, "agreement": "The slab's 4 methods with dispersion agree on the sign, and span 0.08 eV, or 13% of r²SCAN+rVV10's value.", "zero_point_term_to_add_eV": {"r²SCAN+rVV10": -0.06}}], "rate_constants": {"about": "log₁₀ of rates in s⁻¹ over one saddle at one site, by harmonic transition-state theory. Each takes its method's energies, and r²SCAN+rVV10's quantum vibrations of the atoms that the zero-point terms cover, with those under 50 cm⁻¹ raised to that. The spread is that of the methods with dispersion. It isn't the whole error, since tunnelling, other paths, anharmonic motion and the other atoms' entropy are left out. None is given where a barrier is too low for the theory, or from a molecule that the method binds by under 3kT. They haven't been checked against measurements, and aren't rates of growth or etching.", "tables": [{"of": "From the gas over saddle 2. It's for a free site and an ideal gas at 1 Torr, and holds while adsorbed molecules mostly desorb again. None is given where they would mostly fill the site.", "rates": [{"celsius": 100, "log10_per_second": {"r²SCAN+rVV10": -6.3, "CCSD(T) on a cluster": -10.7, "HSE06-D3(BJ)": -9.0, "rev-vdW-DF2": -7.1, "RPBE": -15.8, "ωB97M-V": -10.0}, "spread_in_decades": 4.4}, {"celsius": 200, "log10_per_second": {"r²SCAN+rVV10": -4.8, "CCSD(T) on a cluster": -8.3, "HSE06-D3(BJ)": -7.0, "rev-vdW-DF2": -5.5, "RPBE": -12.4, "ωB97M-V": -7.8}, "spread_in_decades": 3.5}, {"celsius": 300, "log10_per_second": {"r²SCAN+rVV10": -3.9, "CCSD(T) on a cluster": -6.8, "HSE06-D3(BJ)": -5.7, "rev-vdW-DF2": -4.4, "RPBE": -10.2, "ωB97M-V": -6.3}, "spread_in_decades": 2.9}, {"celsius": 400, "log10_per_second": {"r²SCAN+rVV10": -3.3, "CCSD(T) on a cluster": -5.7, "HSE06-D3(BJ)": -4.8, "rev-vdW-DF2": -3.7, "RPBE": -8.6, "ωB97M-V": -5.3}, "spread_in_decades": 2.4}]}, {"of": "From the adsorbed complex over saddle 2. The molecule can desorb instead, so this doesn't rank gases by how readily they react.", "rates": [{"celsius": 100, "log10_per_second": {"r²SCAN+rVV10": -4.2, "CCSD(T) on a cluster": -7.4, "HSE06-D3(BJ)": -6.3, "rev-vdW-DF2": -4.3, "RPBE": -8.1, "ωB97M-V": -6.7}, "spread_in_decades": 3.2}, {"celsius": 200, "log10_per_second": {"r²SCAN+rVV10": -0.9, "CCSD(T) on a cluster": -3.4, "HSE06-D3(BJ)": -2.6, "rev-vdW-DF2": -0.9, "RPBE": -4.0, "ωB97M-V": -2.9}, "spread_in_decades": 2.5}, {"celsius": 300, "log10_per_second": {"r²SCAN+rVV10": 1.3, "CCSD(T) on a cluster": -0.8, "HSE06-D3(BJ)": -0.2, "rev-vdW-DF2": 1.2, "RPBE": -1.3, "ωB97M-V": -0.4}, "spread_in_decades": 2.1}, {"celsius": 400, "log10_per_second": {"r²SCAN+rVV10": 2.7, "CCSD(T) on a cluster": 1.0, "HSE06-D3(BJ)": 1.5, "rev-vdW-DF2": 2.7, "RPBE": 0.6, "ωB97M-V": 1.3}, "spread_in_decades": 1.7}]}, {"of": "Backwards from the path's end over saddle 2. The molecule can desorb instead, so this doesn't rank gases by how readily they react.", "rates": [{"celsius": 100, "log10_per_second": {"r²SCAN+rVV10": -1.9, "CCSD(T) on a cluster": -4.7, "HSE06-D3(BJ)": -3.3, "rev-vdW-DF2": -1.2, "RPBE": null, "ωB97M-V": -4.4}, "spread_in_decades": 3.5}, {"celsius": 200, "log10_per_second": {"r²SCAN+rVV10": 0.8, "CCSD(T) on a cluster": -1.5, "HSE06-D3(BJ)": -0.4, "rev-vdW-DF2": 1.3, "RPBE": null, "ωB97M-V": -1.2}, "spread_in_decades": 2.8}, {"celsius": 300, "log10_per_second": {"r²SCAN+rVV10": 2.5, "CCSD(T) on a cluster": 0.6, "HSE06-D3(BJ)": 1.6, "rev-vdW-DF2": 2.9, "RPBE": null, "ωB97M-V": 0.8}, "spread_in_decades": 2.3}, {"celsius": 400, "log10_per_second": {"r²SCAN+rVV10": 3.7, "CCSD(T) on a cluster": 2.1, "HSE06-D3(BJ)": 2.9, "rev-vdW-DF2": 4.0, "RPBE": null, "ωB97M-V": 2.3}, "spread_in_decades": 1.9}]}]}, "notes": ["Where two minima follow each other on the path, the saddle between them wasn't located. They can differ in conformation or in bonding."], "states": {"about": "All of these are r²SCAN+rVV10's, unless a key names another method. An atom's number is its place in the cell, and a bonded neighbour is any atom within about 1.3 times the sum of the covalent radii, which at a saddle can be a mere contact. Energies count from the surface before the step, with any arriving gas far away. An imaginary wavenumber is from DFT's curvature along a direction that the optimiser's model gave, so its size is a lower limit. Stiff vibrations are the harmonic ones above 1300 cm⁻¹, of the atoms around the reacting bonds alone. A slab's gap and edges are those of the whole thin slab at its k-points, surface states and underside included, so they aren't the material's own. Where a molecule has no bound empty level, its LUMO is a state of its box. The dipole is the whole cell's, and is positive where its positive end is on top.", "in_order": [{"state": "the surface before the step", "is": "a minimum", "lengths_Å": {"H108–O129": 1.85, "O104–H108": 0.97, "Si112–O129": 1.64}, "bonded_neighbours_Å": {"O104": "H108 0.97, Si81 1.61", "H108": "O104 0.97", "Si112": "O98 1.62, O129 1.64, O124 1.64, C115 1.86", "O129": "C128 1.43, Si112 1.64"}, "bader_charges_e": {"O104": -1.48, "H108": 0.65, "Si112": 3.22, "O129": -1.42}, "gap_eV": {"r²SCAN+rVV10": 6.18, "HSE06-D3(BJ)": 7.07}, "band_edges_from_the_vacuum_eV": {"r²SCAN+rVV10": {"highest_filled": -7.12, "lowest_empty": -0.93}, "HSE06-D3(BJ)": {"highest_filled": -7.84, "lowest_empty": -0.77}}, "dipole_e_Å": 0.48}, {"state": "the arriving gas", "is": "a molecule of H₂O", "lengths_Å": {"O133–H134": 0.96}, "stiff_vibrations_per_cm": [1642, 3811, 3913], "bonded_neighbours_Å": {"O133": "H134 0.96, H135 0.96", "H134": "O133 0.96"}, "bader_charges_e": {"O133": -1.13, "H134": 0.57}, "homo_lumo_gap_eV": {"r²SCAN+rVV10": 7.22, "HSE06-D3(BJ)": 7.97}}, {"state": "the adsorbed complex", "is": "a minimum off the path, the lowest that was found with the gas whole, which may lie at another site", "energy_eV": -0.75, "lengths_Å": {"O133–H134": 0.97, "O133–H101": 1.64, "H135–O106": 1.89}, "bonded_neighbours_Å": {"H101": "O97 0.99", "O106": "H110 0.97, Si83 1.63", "O133": "H135 0.97, H134 0.97", "H134": "O133 0.97", "H135": "O133 0.97"}, "bader_charges_e": {"H101": 0.66, "O106": -1.45, "O133": -1.22, "H134": 0.61, "H135": 0.62, "sum over the atoms from the gas": 0.01}, "gap_eV": {"r²SCAN+rVV10": 6.25, "HSE06-D3(BJ)": 7.15}, "dipole_e_Å": 0.44}, {"state": "the path's start", "is": "a minimum", "energy_eV": -0.1, "lengths_Å": {"Si112–O133": 4.17, "H134–O104": 2.18, "H108–O129": 1.7, "O133–H134": 0.96, "O104–H108": 0.98, "Si112–O129": 1.64}}, {"state": "saddle 1", "is": "a saddle", "energy_eV": 0.54, "lengths_Å": {"Si112–O133": 2.32, "H134–O104": 2.02, "H108–O129": 1.75, "O133–H134": 0.97, "O104–H108": 0.98, "Si112–O129": 1.69}, "angles_deg": {"H134–O133–Si112": 114, "O129–Si112–O133": 71, "O133–H134–O104": 148, "H108–O104–H134": 69, "O104–H108–O129": 160, "Si112–O129–H108": 121}, "imaginary_wavenumber_per_cm": 154, "bonded_neighbours_Å": {"O104": "H108 0.98, Si81 1.61", "H108": "O104 0.98", "Si112": "O98 1.63, O129 1.69, O124 1.71, C115 1.88", "O129": "C128 1.43, Si112 1.69", "O133": "H134 0.97, H135 0.98", "H134": "O133 0.97"}, "bader_charges_e": {"O104": -1.49, "H108": 0.65, "Si112": 3.21, "O129": -1.39, "O133": -1.24, "H134": 0.62}, "gap_eV": {"r²SCAN+rVV10": 5.48, "HSE06-D3(BJ)": 6.37}, "dipole_e_Å": 0.31}, {"state": "intermediate 1", "is": "a minimum", "energy_eV": 0.35, "lengths_Å": {"Si112–O133": 1.85, "H134–O104": 1.85, "H108–O129": 1.68, "O133–H134": 0.99, "O104–H108": 0.99, "Si112–O129": 1.74}}, {"state": "intermediate 2", "is": "a minimum", "energy_eV": 0.42, "lengths_Å": {"Si112–O133": 1.88, "H134–O104": 1.83, "H108–O129": 1.64, "O133–H134": 0.99, "O104–H108": 1.0, "Si112–O129": 1.75}}, {"state": "saddle 2", "is": "a saddle", "energy_eV": 0.55, "lengths_Å": {"Si112–O133": 1.8, "H134–O104": 1.42, "H108–O129": 1.2, "O133–H134": 1.08, "O104–H108": 1.21, "Si112–O129": 1.86}, "angles_deg": {"H134–O133–Si112": 113, "O129–Si112–O133": 83, "O133–H134–O104": 162, "H108–O104–H134": 77, "O104–H108–O129": 160, "Si112–O129–H108": 111}, "imaginary_wavenumber_per_cm": 665, "bonded_neighbours_Å": {"O104": "H108 1.21, Si81 1.61", "H108": "O129 1.20, O104 1.21", "Si112": "O98 1.63, O124 1.78, O133 1.80, O129 1.86, C115 1.88", "O129": "H108 1.20, C128 1.43, Si112 1.86", "O133": "H135 0.99, H134 1.08, Si112 1.80", "H134": "O133 1.08"}, "bader_charges_e": {"O104": -1.51, "H108": 0.64, "Si112": 3.22, "O129": -1.31, "O133": -1.39, "H134": 0.66}, "gap_eV": {"r²SCAN+rVV10": 5.77, "HSE06-D3(BJ)": 6.62}, "dipole_e_Å": 0.55}, {"state": "the path's end", "is": "a minimum", "energy_eV": -0.5, "lengths_Å": {"Si112–O133": 1.62, "H134–O104": 0.99, "H108–O129": 0.97, "O133–H134": 2.8, "O104–H108": 2.93, "Si112–O129": 3.27}, "bonded_neighbours_Å": {"O104": "H134 0.99, Si81 1.60", "H108": "O129 0.97", "Si112": "O98 1.62, O133 1.62, O124 1.69, C115 1.84", "O129": "H108 0.97, C128 1.43", "O133": "H135 0.96, Si112 1.62", "H134": "O104 0.99"}, "bader_charges_e": {"O104": -1.51, "H108": 0.62, "Si112": 3.23, "O129": -1.17, "O133": -1.45, "H134": 0.65}, "gap_eV": {"r²SCAN+rVV10": 5.83, "HSE06-D3(BJ)": 6.91}, "dipole_e_Å": 0.4}, {"state": "the surface after the step", "is": "a minimum", "lengths_Å": {"Si112–O133": 1.64, "H134–O104": 0.97, "O133–H134": 1.9}, "stiff_vibrations_per_cm": [1436, 3009, 3044, 3592, 3631], "bonded_neighbours_Å": {"O104": "H134 0.97, Si81 1.61", "Si112": "O98 1.61, O133 1.64, O124 1.67, C115 1.84", "O133": "H135 0.97, Si112 1.64", "H134": "O104 0.97"}, "bader_charges_e": {"O104": -1.48, "Si112": 3.23, "O133": -1.46, "H134": 0.64}, "gap_eV": {"r²SCAN+rVV10": 6.36, "HSE06-D3(BJ)": 7.22}, "band_edges_from_the_vacuum_eV": {"r²SCAN+rVV10": {"highest_filled": -7.39, "lowest_empty": -1.03}, "HSE06-D3(BJ)": {"highest_filled": -8.1, "lowest_empty": -0.88}}, "dipole_e_Å": 0.42}, {"state": "the leaving gas", "is": "a molecule of CH₄O", "lengths_Å": {"H108–O129": 0.96}, "stiff_vibrations_per_cm": [1376, 1475, 1495, 1508, 2989, 3037, 3113, 3832], "bonded_neighbours_Å": {"H108": "O129 0.96", "O129": "H108 0.96, C128 1.42"}, "bader_charges_e": {"H108": 0.56, "O129": -1.11}, "homo_lumo_gap_eV": {"r²SCAN+rVV10": 6.43, "HSE06-D3(BJ)": 7.07}}]}, "structures": {"about": "Positions in Å of the reacting groups and the atoms that hold them, with the vacuum along +z. The slab is periodic in its plane, so two bonded atoms may be printed a cell apart. The minima and saddles are r²SCAN+rVV10's.", "the path's start": "Si81 5.15 12.31 12.84; O98 1.10 11.04 13.91; O104 5.06 11.79 14.36; H108 4.22 11.47 14.75; Si112 1.39 11.14 15.50; C115 0.38 10.03 16.58; O124 1.05 12.72 15.80; C128 3.58 9.74 16.37; O129 2.99 10.90 15.78; H130 3.24 9.63 17.40; H131 3.35 8.84 15.80; H132 4.66 9.88 16.37; O133 4.04 14.35 15.79; H134 4.52 13.66 15.33; H135 3.36 14.65 15.17", "saddle 1": "Si81 5.10 12.30 12.83; O98 1.09 11.22 13.84; O104 4.97 11.74 14.33; H108 4.19 11.23 14.65; Si112 1.31 11.41 15.45; C115 0.26 10.36 16.60; O124 0.37 12.83 15.57; C128 3.02 9.34 15.85; O129 2.85 10.75 15.68; H130 2.93 9.07 16.90; H131 2.30 8.77 15.26; H132 4.02 9.08 15.50; O133 2.83 13.15 15.67; H134 3.74 12.92 15.42; H135 2.58 13.94 15.16", "saddle 2": "Si81 5.06 12.32 12.83; O98 1.16 11.28 13.74; O104 4.71 11.80 14.32; H108 3.89 10.96 14.59; Si112 1.51 11.51 15.31; C115 0.73 10.48 16.67; O124 0.29 12.80 15.42; C128 3.64 9.74 16.25; O129 3.00 10.40 15.16; H130 3.49 10.28 17.19; H131 3.26 8.72 16.34; H132 4.71 9.69 16.04; O133 2.76 12.80 15.45; H134 3.70 12.53 14.99; H135 2.45 13.67 15.10", "the path's end": "Si81 5.10 12.31 12.84; O98 1.08 11.27 13.83; O104 5.00 11.73 14.33; H108 3.99 9.01 14.75; Si112 0.94 11.69 15.38; C115 0.46 10.35 16.56; O124 -0.27 12.86 15.36; C128 4.11 9.67 16.58; O129 3.55 9.71 15.27; H130 3.67 10.49 17.14; H131 3.88 8.72 17.07; H132 5.20 9.80 16.56; O133 2.30 12.39 15.95; H134 4.35 11.04 14.60; H135 2.72 13.07 15.42"}, "notes_on_the_results": {"doubts": ["The path's start lies 0.65 eV above the adsorbed complex. No path up to it was converged, so a higher saddle may lie there. Or a much easier way may start from that complex."]}, "run_times": ["search for the lowest product with the learned potential PET-MAD and D3(BJ), 2 runs (135 to 138 atoms): 636 to 911 s each on 16 vCPUs (AMD EPYC, Intel Xeon).", "first guesses at the step's saddles with the learned potential PET-MAD and D3(BJ), 2 runs (135 to 138 atoms): 552 to 935 s each on 16 vCPUs (AMD EPYC).", "relaxations with a learned potential, and not DFT, 3 runs (129 to 135 atoms): 29 to 47 s each on one shared H100.", "checks of the proposed structures with the learned potential PET-MAD and D3(BJ), 3 runs (135 to 138 atoms): 41 to 779 s each on 8 vCPUs (AMD EPYC, Intel Xeon).", "r²SCAN+rVV10 relaxation in our DFT code, with the learned potential PET-MAD choosing the steps, 15 runs (112 to 135 atoms): 32 to 120 s each on 16 vCPUs (AMD EPYC, Intel Xeon).", "r²SCAN+rVV10 single point in our DFT code, with a search for lower electronic states, 21 runs (112 to 135 atoms): 43 to 130 s each on 16 vCPUs (AMD EPYC, Intel Xeon).", "r²SCAN+rVV10 relaxation of a molecule in our DFT code, with the learned potential PET-MAD choosing the steps, 4 runs (3 to 26 atoms): 12 to 72 s each on 8 vCPUs (AMD EPYC).", "r²SCAN+rVV10 single point of a molecule in our DFT code, with a search for lower electronic states, 4 runs (3 to 26 atoms): 15 to 53 s each on 8 vCPUs (AMD EPYC).", "search for the step's paths with the learned potential PET-MAD and D3(BJ) (135 atoms): 10,953 s on 16 vCPUs (AMD EPYC).", "searches for saddles and their ends with a learned potential, and not DFT, 3 runs (135 atoms): 42 to 239 s each on one shared H100.", "turning groups about their bonds, with no energies: 3 s on 4 vCPUs (AMD EPYC).", "r²SCAN+rVV10 search for saddles and their ends in our DFT code, with the learned potential PET-MAD choosing the steps (135 atoms): 4,395 s on 16 vCPUs (AMD EPYC).", "rev-vdW-DF2 single point in our DFT code, with a search for lower electronic states, 2 runs (129 to 132 atoms): 55 to 63 s each on 16 vCPUs (AMD EPYC).", "RPBE single point in our DFT code, with a search for lower electronic states, 2 runs (129 to 132 atoms): 37 to 56 s each on 16 vCPUs (AMD EPYC).", "HSE06-D3(BJ) single point in our DFT code, with a search for lower electronic states, 2 runs (129 to 132 atoms): 14 s each on one H200.", "ωB97M-V single point in our DFT code, with a search for lower electronic states, 2 runs (129 to 132 atoms): 25 to 27 s each on one H200.", "rev-vdW-DF2 single point of a molecule in our DFT code, with a search for lower electronic states, 2 runs (3 to 6 atoms): 11 to 23 s each on 8 vCPUs (AMD EPYC, Intel Xeon).", "RPBE single point of a molecule in our DFT code, with a search for lower electronic states, 2 runs (3 to 6 atoms): 6 to 14 s each on 8 vCPUs (AMD EPYC, Intel Xeon).", "HSE06-D3(BJ) single point of a molecule in our DFT code, with a search for lower electronic states, 2 runs (3 to 6 atoms): 12 to 24 s each on 8 vCPUs (AMD EPYC, Intel Xeon).", "ωB97M-V single point of a molecule in our DFT code, with a search for lower electronic states, 2 runs (3 to 6 atoms): 34 to 50 s each on 8 vCPUs (AMD EPYC).", "rev-vdW-DF2 single points on 5 structures in our DFT code, with a search for lower electronic states (135 atoms): 302 s on 16 vCPUs (AMD EPYC).", "RPBE single points on 5 structures in our DFT code, with a search for lower electronic states (135 atoms): 253 s on 16 vCPUs (AMD EPYC).", "HSE06-D3(BJ) single points on 5 structures in our DFT code, with a search for lower electronic states (135 atoms): 89 s on one H200.", "ωB97M-V single points on 5 structures in our DFT code, with a search for lower electronic states (135 atoms): 128 s on one H200.", "r²SCAN+rVV10 force constants by finite differences in our DFT code, 6 runs (129 to 135 atoms): 745 to 1,419 s each on 16 vCPUs (AMD EPYC, Intel Xeon).", "r²SCAN+rVV10 force constants by finite differences in our DFT code, 2 runs (3 to 6 atoms): 35 to 142 s each on 8 vCPUs (AMD EPYC, Intel Xeon).", "single points of a molecule or a capped cluster in HSE06-D3(BJ), ωB97M-V, r²SCAN+rVV10, in a triple-zeta basis, in our DFT code, 8 runs (3 to 23 atoms): 4 to 25 s each on 8 vCPUs (AMD EPYC, Intel Xeon).", "CCSD(T) of a molecule or a capped cluster in a triple-zeta basis, with MP2 in a quadruple-zeta one, in our DFT code, 6 runs (17 to 23 atoms): 63 to 262 s each on 16 vCPUs (AMD EPYC, Intel Xeon).", "CCSD(T) of a molecule or a capped cluster in a triple-zeta basis, with MP2 in a quadruple-zeta one, in our DFT code, 2 runs (3 to 6 atoms): 4 to 11 s each on 8 vCPUs (AMD EPYC)."]}